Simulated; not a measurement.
{"formula": "Ba3B2N4", "space_group": "P2_12_12_1", "property": "Raman spectrum", "method": {"name": "harmonic modes at Γ, from force constants, Born charges and Raman tensors by perturbation theory in r²SCAN, with Placzek's formula for a powder's areas at 532 nm and 300 K, off resonance", "program": "The DFT code, with our own scripts for the modes, their symmetries and their areas", "known_error": "In our tests on 40 insulators, half of 110 measured Raman lines were met within 1.4%, and nine in ten within 7%; the line of largest area was the one that is measured strongest in 8 of 10 crystals (whose spectra we took from memory), and no efficiency was set against a measured one."}, "notes": ["Strongest means of largest area. Widths aren't calculated, and a narrow line may stand taller.", "Only a few kinds of bond are examined in naming a mode's motion, so it may also stretch others.", "Stability away from Γ wasn't calculated.", "The remaining notes are on the crystal's structure and ground state.", "The gap in r²SCAN is typically 20 to 30% too narrow, by our tests."], "caution": "Some of these results are doubtful; see the notes after them.", "values": {"lines_allowed_by_symmetry": 105, "strongest_line_cm-1": 1054, "strongest_line_percent_of_area": 12, "strongest_line_efficiency_1e-9_per_cm_per_sr": 96, "total_efficiency_1e-9_per_cm_per_sr": 830, "lines": [{"frequency_cm-1": 30, "symmetry": "B1", "area_percent_of_strongest": null, "kinetic_energy_and_motion": "Ba 89%"}, {"frequency_cm-1": 37, "symmetry": "A", "area_percent_of_strongest": null, "kinetic_energy_and_motion": "Ba 92%"}, {"frequency_cm-1": 44, "symmetry": "B2", "area_percent_of_strongest": null, "kinetic_energy_and_motion": "Ba 91%"}, {"frequency_cm-1": 45, "symmetry": "A", "area_percent_of_strongest": null, "kinetic_energy_and_motion": "Ba 84%"}, {"frequency_cm-1": 47, "symmetry": "B3", "area_percent_of_strongest": null, "kinetic_energy_and_motion": "Ba 94%"}, {"frequency_cm-1": 51, "symmetry": "B1", "area_percent_of_strongest": 6, "kinetic_energy_and_motion": "Ba 92%"}, {"frequency_cm-1": 52, "symmetry": "A", "area_percent_of_strongest": 4, "kinetic_energy_and_motion": "Ba 95%"}, {"frequency_cm-1": 55, "symmetry": "B2", "area_percent_of_strongest": "<1", "kinetic_energy_and_motion": "Ba 97%"}, {"frequency_cm-1": 62, "symmetry": "B1", "area_percent_of_strongest": "<1", "kinetic_energy_and_motion": "Ba 93%"}, {"frequency_cm-1": 64, "symmetry": "B3", "area_percent_of_strongest": "<1", "kinetic_energy_and_motion": "Ba 98%"}, {"frequency_cm-1": 65, "symmetry": "A", "area_percent_of_strongest": 6, "kinetic_energy_and_motion": "Ba 93%"}, {"frequency_cm-1": 67, "symmetry": "B2", "area_percent_of_strongest": "<1", "kinetic_energy_and_motion": "Ba 95%"}, {"frequency_cm-1": 70, "symmetry": "B1", "area_percent_of_strongest": 1, "kinetic_energy_and_motion": "Ba 97%"}, {"frequency_cm-1": 71, "symmetry": "B2", "area_percent_of_strongest": 5, "kinetic_energy_and_motion": "Ba 91%"}, {"frequency_cm-1": 73, "symmetry": "A", "area_percent_of_strongest": 2, "kinetic_energy_and_motion": "Ba 92%"}, {"frequency_cm-1": 75, "symmetry": "A", "area_percent_of_strongest": 7, "kinetic_energy_and_motion": "Ba 93%"}, {"frequency_cm-1": 75, "symmetry": "B3", "area_percent_of_strongest": 11, "kinetic_energy_and_motion": "Ba 94%"}, {"frequency_cm-1": 79, "symmetry": "B1", "area_percent_of_strongest": 6, "kinetic_energy_and_motion": "Ba 94%"}, {"frequency_cm-1": 80, "symmetry": "B3", "area_percent_of_strongest": 15, "kinetic_energy_and_motion": "Ba 96%"}, {"frequency_cm-1": 86, "symmetry": "B2", "area_percent_of_strongest": 2, "kinetic_energy_and_motion": "Ba 93%"}, {"frequency_cm-1": 89, "symmetry": "B2", "area_percent_of_strongest": 8, "kinetic_energy_and_motion": "Ba 87%"}, {"frequency_cm-1": 92, "symmetry": "B1", "area_percent_of_strongest": 7, "kinetic_energy_and_motion": "Ba 88%"}, {"frequency_cm-1": 94, "symmetry": "A", "area_percent_of_strongest": 31, "kinetic_energy_and_motion": "Ba 95%"}, {"frequency_cm-1": 94, "symmetry": "B3", "area_percent_of_strongest": 8, "kinetic_energy_and_motion": "Ba 88%"}, {"frequency_cm-1": 95, "symmetry": "B2", "area_percent_of_strongest": 2, "kinetic_energy_and_motion": "Ba 90%"}, {"frequency_cm-1": 100, "symmetry": "B3", "area_percent_of_strongest": 1, "kinetic_energy_and_motion": "Ba 90%"}, {"frequency_cm-1": 104, "symmetry": "B1", "area_percent_of_strongest": 6, "kinetic_energy_and_motion": "Ba 86%"}, {"frequency_cm-1": 108, "symmetry": "A", "area_percent_of_strongest": 34, "kinetic_energy_and_motion": "Ba 79%, N 17%"}, {"frequency_cm-1": 109, "symmetry": "B3", "area_percent_of_strongest": 7, "kinetic_energy_and_motion": "Ba 94%"}, {"frequency_cm-1": 116, "symmetry": "B2", "area_percent_of_strongest": 4, "kinetic_energy_and_motion": "Ba 79%, N 18%"}, {"frequency_cm-1": 123, "symmetry": "B3", "area_percent_of_strongest": 2, "kinetic_energy_and_motion": "Ba 93%"}, {"frequency_cm-1": 128, "symmetry": "B1", "area_percent_of_strongest": 9, "kinetic_energy_and_motion": "Ba 93%"}, {"frequency_cm-1": 131, "symmetry": "B2", "area_percent_of_strongest": 1, "kinetic_energy_and_motion": "N 64%, Ba 21%, B 15%; shifts BN₂ groups"}, {"frequency_cm-1": 136, "symmetry": "A", "area_percent_of_strongest": 2, "kinetic_energy_and_motion": "Ba 45%, N 44%"}, {"frequency_cm-1": 138, "symmetry": "B1", "area_percent_of_strongest": "<1", "kinetic_energy_and_motion": "N 71%; shifts BN₂ groups"}, {"frequency_cm-1": 141, "symmetry": "A", "area_percent_of_strongest": 16, "kinetic_energy_and_motion": "N 55%, Ba 37%"}, {"frequency_cm-1": 146, "symmetry": "B3", "area_percent_of_strongest": 10, "kinetic_energy_and_motion": "N 67%, Ba 20%"}, {"frequency_cm-1": 157, "symmetry": "A", "area_percent_of_strongest": 8, "kinetic_energy_and_motion": "Ba 50%, N 39%"}, {"frequency_cm-1": 159, "symmetry": "B2", "area_percent_of_strongest": 2, "kinetic_energy_and_motion": "N 64%, B 18%, Ba 18%; shifts BN₂ groups"}, {"frequency_cm-1": 159, "symmetry": "B1", "area_percent_of_strongest": 6, "kinetic_energy_and_motion": "N 68%, B 18%; shifts BN₂ groups"}, {"frequency_cm-1": 167, "symmetry": "B3", "area_percent_of_strongest": 12, "kinetic_energy_and_motion": "N 77%, B 18%; shifts BN₂ groups"}, {"frequency_cm-1": 168, "symmetry": "A", "area_percent_of_strongest": 28, "kinetic_energy_and_motion": "N 77%; shifts BN₂ groups"}, {"frequency_cm-1": 170, "symmetry": "B1", "area_percent_of_strongest": 3, "kinetic_energy_and_motion": "N 68%, B 19%; shifts BN₂ groups"}, {"frequency_cm-1": 173, "symmetry": "B2", "area_percent_of_strongest": 4, "kinetic_energy_and_motion": "N 80%; shifts BN₂ groups"}, {"frequency_cm-1": 177, "symmetry": "B2", "area_percent_of_strongest": 5, "kinetic_energy_and_motion": "N 79%"}, {"frequency_cm-1": 181, "symmetry": "A", "area_percent_of_strongest": 2, "kinetic_energy_and_motion": "N 81%"}, {"frequency_cm-1": 182, "symmetry": "B3", "area_percent_of_strongest": 2, "kinetic_energy_and_motion": "N 83%"}, {"frequency_cm-1": 183, "symmetry": "B1", "area_percent_of_strongest": 9, "kinetic_energy_and_motion": "N 89%; turns BN₂ groups"}, {"frequency_cm-1": 186, "symmetry": "B3", "area_percent_of_strongest": 12, "kinetic_energy_and_motion": "N 91%; turns BN₂ groups"}, {"frequency_cm-1": 191, "symmetry": "A", "area_percent_of_strongest": 96, "kinetic_energy_and_motion": "N 85%"}, {"frequency_cm-1": 197, "symmetry": "B1", "area_percent_of_strongest": 11, "kinetic_energy_and_motion": "N 83%; shifts BN₂ groups"}, {"frequency_cm-1": 197, "symmetry": "B2", "area_percent_of_strongest": 4, "kinetic_energy_and_motion": "N 85%"}, {"frequency_cm-1": 200, "symmetry": "A", "area_percent_of_strongest": 2, "kinetic_energy_and_motion": "N 83%"}, {"frequency_cm-1": 206, "symmetry": "B3", "area_percent_of_strongest": 15, "kinetic_energy_and_motion": "N 84%"}, {"frequency_cm-1": 208, "symmetry": "B2", "area_percent_of_strongest": 30, "kinetic_energy_and_motion": "N 81%; shifts BN₂ groups"}, {"frequency_cm-1": 210, "symmetry": "B3", "area_percent_of_strongest": 44, "kinetic_energy_and_motion": "N 84%"}, {"frequency_cm-1": 211, "symmetry": "A", "area_percent_of_strongest": 7, "kinetic_energy_and_motion": "N 88%; turns BN₂ groups"}, {"frequency_cm-1": 218, "symmetry": "B1", "area_percent_of_strongest": 14, "kinetic_energy_and_motion": "N 89%; turns BN₂ groups"}, {"frequency_cm-1": 229, "symmetry": "B3", "area_percent_of_strongest": 4, "kinetic_energy_and_motion": "N 86%; turns BN₂ groups"}, {"frequency_cm-1": 232, "symmetry": "B1", "area_percent_of_strongest": 4, "kinetic_energy_and_motion": "N 76%; shifts BN₂ groups"}, {"frequency_cm-1": 239, "symmetry": "B2", "area_percent_of_strongest": "<1", "kinetic_energy_and_motion": "N 89%; turns BN₂ groups"}, {"frequency_cm-1": 252, "symmetry": "A", "area_percent_of_strongest": 46, "kinetic_energy_and_motion": "N 81%"}, {"frequency_cm-1": 262, "symmetry": "B1", "area_percent_of_strongest": 2, "kinetic_energy_and_motion": "N 85%; turns BN₂ groups"}, {"frequency_cm-1": 262, "symmetry": "B3", "area_percent_of_strongest": "<1", "kinetic_energy_and_motion": "N 78%, B 19%; shifts BN₂ groups"}, {"frequency_cm-1": 262, "symmetry": "A", "area_percent_of_strongest": 7, "kinetic_energy_and_motion": "N 87%"}, {"frequency_cm-1": 271, "symmetry": "B2", "area_percent_of_strongest": 5, "kinetic_energy_and_motion": "N 92%; turns BN₂ groups"}, {"frequency_cm-1": 274, "symmetry": "B1", "area_percent_of_strongest": 2, "kinetic_energy_and_motion": "N 87%; turns BN₂ groups"}, {"frequency_cm-1": 293, "symmetry": "B3", "area_percent_of_strongest": 2, "kinetic_energy_and_motion": "N 81%; shifts BN₂ groups"}, {"frequency_cm-1": 294, "symmetry": "B2", "area_percent_of_strongest": 4, "kinetic_energy_and_motion": "N 84%"}, {"frequency_cm-1": 314, "symmetry": "A", "area_percent_of_strongest": 4, "kinetic_energy_and_motion": "N 84%"}, {"frequency_cm-1": 323, "symmetry": "B1", "area_percent_of_strongest": "<1", "kinetic_energy_and_motion": "N 77%, B 22%; shifts BN₂ groups"}, {"frequency_cm-1": 325, "symmetry": "B2", "area_percent_of_strongest": 5, "kinetic_energy_and_motion": "N 70%, B 19%; shifts BN₂ groups"}, {"frequency_cm-1": 340, "symmetry": "B3", "area_percent_of_strongest": "<1", "kinetic_energy_and_motion": "N 70%, B 21%; shifts BN₂ groups"}, {"frequency_cm-1": 601, "symmetry": "B1", "area_percent_of_strongest": "<1", "kinetic_energy_and_motion": "B 77%, N 23%; bends BN₂ groups"}, {"frequency_cm-1": 601, "symmetry": "A", "area_percent_of_strongest": 3, "kinetic_energy_and_motion": "B 77%, N 23%; bends BN₂ groups"}, {"frequency_cm-1": 602, "symmetry": "B2", "area_percent_of_strongest": "<1", "kinetic_energy_and_motion": "B 77%, N 23%; bends BN₂ groups"}, {"frequency_cm-1": 603, "symmetry": "B3", "area_percent_of_strongest": "<1", "kinetic_energy_and_motion": "B 75%, N 25%; bends BN₂ groups"}, {"frequency_cm-1": 620, "symmetry": "A", "area_percent_of_strongest": 3, "kinetic_energy_and_motion": "B 79%, N 21%; turns BN₂ groups"}, {"frequency_cm-1": 620, "symmetry": "B1", "area_percent_of_strongest": 1, "kinetic_energy_and_motion": "B 78%, N 21%; turns BN₂ groups"}, {"frequency_cm-1": 620, "symmetry": "B3", "area_percent_of_strongest": "<1", "kinetic_energy_and_motion": "B 79%, N 21%; turns BN₂ groups"}, {"frequency_cm-1": 622, "symmetry": "B2", "area_percent_of_strongest": 1, "kinetic_energy_and_motion": "B 79%, N 21%; bends BN₂ groups"}, {"frequency_cm-1": 623, "symmetry": "A", "area_percent_of_strongest": 11, "kinetic_energy_and_motion": "B 79%, N 21%; bends BN₂ groups"}, {"frequency_cm-1": 623, "symmetry": "B1", "area_percent_of_strongest": "<1", "kinetic_energy_and_motion": "B 79%, N 21%; bends BN₂ groups"}, {"frequency_cm-1": 623, "symmetry": "B3", "area_percent_of_strongest": 2, "kinetic_energy_and_motion": "B 78%, N 22%; bends BN₂ groups"}, {"frequency_cm-1": 624, "symmetry": "B2", "area_percent_of_strongest": 1, "kinetic_energy_and_motion": "B 76%, N 23%; turns BN₂ groups"}, {"frequency_cm-1": 636, "symmetry": "A", "area_percent_of_strongest": 12, "kinetic_energy_and_motion": "B 81%, N 18%; turns BN₂ groups"}, {"frequency_cm-1": 636, "symmetry": "B2", "area_percent_of_strongest": 3, "kinetic_energy_and_motion": "B 81%, N 18%; turns BN₂ groups"}, {"frequency_cm-1": 638, "symmetry": "B1", "area_percent_of_strongest": 1, "kinetic_energy_and_motion": "B 80%, N 20%; turns BN₂ groups"}, {"frequency_cm-1": 639, "symmetry": "B3", "area_percent_of_strongest": 5, "kinetic_energy_and_motion": "B 79%, N 21%; turns BN₂ groups"}, {"frequency_cm-1": 1050, "symmetry": "B3", "area_percent_of_strongest": "<1", "kinetic_energy_and_motion": "N 99%; stretches B–N symmetrically"}, {"frequency_cm-1": 1050, "symmetry": "A", "area_percent_of_strongest": 54, "kinetic_energy_and_motion": "N 99%; stretches B–N symmetrically"}, {"frequency_cm-1": 1052, "symmetry": "B1", "area_percent_of_strongest": 17, "kinetic_energy_and_motion": "N 99%; stretches B–N symmetrically"}, {"frequency_cm-1": 1053, "symmetry": "B2", "area_percent_of_strongest": "<1", "kinetic_energy_and_motion": "N 99%; stretches B–N symmetrically"}, {"frequency_cm-1": 1054, "symmetry": "B2", "area_percent_of_strongest": "<1", "kinetic_energy_and_motion": "N 100%; stretches B–N symmetrically"}, {"frequency_cm-1": 1054, "symmetry": "A", "area_percent_of_strongest": 100, "kinetic_energy_and_motion": "N 100%; stretches B–N symmetrically"}, {"frequency_cm-1": 1054, "symmetry": "B3", "area_percent_of_strongest": 4, "kinetic_energy_and_motion": "N 99%; stretches B–N symmetrically"}, {"frequency_cm-1": 1056, "symmetry": "B1", "area_percent_of_strongest": "<1", "kinetic_energy_and_motion": "N 99%; stretches B–N symmetrically"}, {"frequency_cm-1": 1681, "symmetry": "B1", "area_percent_of_strongest": "<1", "kinetic_energy_and_motion": "B 72%, N 28%; stretches B–N antisymmetrically"}, {"frequency_cm-1": 1682, "symmetry": "B2", "area_percent_of_strongest": "<1", "kinetic_energy_and_motion": "B 72%, N 28%; stretches B–N antisymmetrically"}, {"frequency_cm-1": 1695, "symmetry": "A", "area_percent_of_strongest": 5, "kinetic_energy_and_motion": "B 72%, N 28%; stretches B–N antisymmetrically"}, {"frequency_cm-1": 1698, "symmetry": "B3", "area_percent_of_strongest": "<1", "kinetic_energy_and_motion": "B 72%, N 28%; stretches B–N antisymmetrically"}, {"frequency_cm-1": 1699, "symmetry": "B2", "area_percent_of_strongest": "<1", "kinetic_energy_and_motion": "B 72%, N 28%; stretches B–N antisymmetrically"}, {"frequency_cm-1": 1712, "symmetry": "A", "area_percent_of_strongest": 18, "kinetic_energy_and_motion": "B 71%, N 29%; stretches B–N antisymmetrically"}, {"frequency_cm-1": 1731, "symmetry": "B1", "area_percent_of_strongest": "<1", "kinetic_energy_and_motion": "B 71%, N 29%; stretches B–N antisymmetrically"}, {"frequency_cm-1": 1742, "symmetry": "B3", "area_percent_of_strongest": "<1", "kinetic_energy_and_motion": "B 70%, N 30%; stretches B–N antisymmetrically"}], "optical_modes_by_where_symmetry_allows_them": {"Raman": "27A", "Raman and infrared": "26B1 + 26B2 + 26B3"}, "mean_electronic_permittivity": 4.2}, "structure": {"cell": {"a": 4.261, "b": 11.063, "c": 14.795}, "sites": [["Ba", "4a", 0.0982, 0.1878, 0.386], ["Ba", "4a", 0.1488, 0.4628, 0.8296], ["Ba", "4a", 0.2263, 0.345, 0.093], ["B", "4a", 0.0952, 0.0002, 0.0209], ["B", "4a", 0.234, 0.1421, 0.7614], ["N", "4a", 0.0678, 0.3995, 0.4954], ["N", "4a", 0.0912, 0.2466, 0.7422], ["N", "4a", 0.148, 0.9662, 0.2839], ["N", "4a", 0.2142, 0.1112, 0.0367]], "relaxed_in": "r²SCAN", "starting_structure": "a measured one from the Crystallography Open Database"}, "ground_state": {"method": "r²SCAN", "program": "dft", "energy_above_hull_meV_per_atom": 0, "magnetic_order": "none"}, "notes_on_the_results": {"notes": ["Its lines under 50 cm⁻¹ aren't counted among the strongest, in the shares or in the efficiencies. They lie close to the laser's own line, and their areas go nearly as the inverse square of an unsure frequency. As calculated, and in percent of the strongest line above 50 cm⁻¹, those areas are under 1 at 30, 9 at 37, 2 at 44, 3 at 45 and 3 at 47 cm⁻¹.", "The line at 191 cm⁻¹ is 96% as strong as the strongest, so a small error could make them change places.", "A spectrum might not resolve the strongest and the lines at 1051.9, 1053.0, 1053.7 and 1054.4 cm⁻¹. As one line, they would have an efficiency of 117 × 10⁻⁹ per cm and steradian, but only vibrations that symmetry makes equal count as one line here.", "In the vibration at 1054 cm⁻¹, with the largest move of an atom taken as 0.1 Å, the first-order changes of length include +0.01 to +0.10 Å for B–N (1.34 to 1.35 Å long) and −0.09 to +0.02 Å for Ba–N (2.72 to 3.22 Å long, and changing most at 2.89).", "For the three strongest lines above 50 cm⁻¹, the sites with at least 15% of the kinetic energy are: N3 (49%) and N2 (48%) in the A line at 1054 cm⁻¹; N2 (57%) and N1 (22%) in the A line at 191 cm⁻¹; N4 (51%) and N1 (45%) in the A line at 1050 cm⁻¹. An element's sites are numbered in the structure's order.", "Polar modes are given at their transverse frequencies, with only the Raman area that is scattered within about 15 cm⁻¹ of those. Their longitudinal and oblique waves scatter at other frequencies, up to 1749 cm⁻¹, and are left out of the lines, the total and the shares."]}, "run_times": {"this_property": ["r²SCAN DFPT Γ-point phonons, permittivity and Born charges with their ground state (36 atoms, 12 k-points, further k-points of its own for the field's response): 8 s on one H100 GPU.", "r²SCAN DFPT Raman tensors and χ⁽²⁾ with their ground state (36 atoms, 6 k-points, 20-point k-mesh for the density and further k-points of its own for the field's response): 4.4 min on 16 vCPUs (AMD EPYC).", "Together these used 70 vCPU-minutes and 8 s of an H100."]}}